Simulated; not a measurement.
{"formula": "BaZrN2", "space_group": "P4/nmm", "property": "surface energy and band edges", "of": {"face": "(1 0 0)", "termination": "BaZrN2, with BaZrN2 at 2.09 Å beneath it as cut"}, "method": {"name": "r²SCAN on a slab, with HSE06 for the band edges that are marked so", "program": "dft", "known_error": "In our tests on ten faces, ionisation energies were on average 0.4 eV off in HSE06 and 0.8 in r²SCAN, and up to 1.1 and 1.7 too low (MgO), and seven faces' affinities 0.3 and 0.4 eV off on average, and up to 0.9 and 1.2; the surface energy is untested."}, "notes": ["The cut breaks 11.4 Ba–N (2.96 Å) and 5.7 Zr–N (2.21 Å) bonds per nm², for the two new faces together.", "The slab is bare and stoichiometric. A learned potential (PET-OMat) chose its cut and starting positions, from which r²SCAN relaxed it, with its middle held. A reconstruction may have been missed.", "The remaining notes are on the crystal's structure and ground state.", "The gap in r²SCAN is typically 20 to 30% too narrow, by our tests."], "caution": "Some of these results are doubtful; see the notes after them.", "values": {"surface_energy_J_per_m2": 1.09, "ionisation_energy_eV": 2.89, "electron_affinity_eV": 1.43, "ionisation_energy_hse06_eV": 3.25, "electron_affinity_hse06_eV": 1.18, "gap_at_face_eV": 1.47, "tensile_surface_stress_averaged_over_directions_N_per_m": 1.4, "outer_atoms_move_out_from_slab_middle_A": {"Ba": -0.09, "Zr": -0.1, "N": {"least": -0.45, "greatest": -0.03}}}, "structure": {"origin_choice": 2, "cell": {"a": 4.17, "c": 8.404}, "sites": [["Ba", "2c", 0.25, 0.25, 0.3481], ["Zr", "2c", 0.25, 0.25, 0.9124], ["N", "2a", 0.75, 0.25, 0], ["N", "2c", 0.25, 0.25, 0.6755]], "relaxed_in": "r²SCAN", "starting_structure": "a calculated one from the Materials Project", "slab": {"atoms": 40, "thickness_A": 20.9, "surface_cell": {"a": 4.17, "b": 8.4, "gamma": 90.0}}}, "ground_state": {"method": "r²SCAN", "program": "dft", "energy_above_hull_meV_per_atom": 0, "magnetic_order": "none"}, "notes_on_the_results": {"notes": ["The surface stress isn't converged with thickness: a thinner slab gives 1.1 N/m.", "The remaining notes are on the crystal's structure and ground state.", "Learned potentials relaxed some other structures of this formula and put them higher, and DFT didn't calculate them, so one may still be lower."]}, "run_times": {"this_property": ["The learned potential PET-OMat, first guess at the structure, which DFT may not use (8 atoms): 11 s on 4 vCPUs (Intel Xeon).", "The learned potential PET-OMat, screening and relaxations of candidate slabs, 3 runs (at most 128 atoms): from 25 s (1 face) to 3.0 min (13 faces) on 16 vCPUs, summing to 3.9 min.", "r²SCAN relaxation in a fixed cell (16 atoms, 16 k-points, cell with vacuum, 4 steps): 11 s on 4 vCPUs (Intel Xeon Platinum 8488C).", "r²SCAN relaxation in a fixed cell, 5 runs (cell with vacuum): from 11 s (24 atoms, 16 k-points, 2 steps) to 30 s (40 atoms, 8 k-points, 7 steps) on 16 vCPUs (AMD EPYC), summing to 99 s.", "r²SCAN single point, 10 runs: from 3 s (8 atoms, 75 k-points) to 27 s (24 atoms, 15 k-points, cell with vacuum) on 4 vCPUs (AMD EPYC), summing to 2.4 min.", "r²SCAN single point, 2 runs (40 atoms, 15 k-points, cell with vacuum): 15 to 16 s each on 16 vCPUs (AMD EPYC).", "r²SCAN single point with band energies, 3 runs (cell with vacuum): from 15 s (24 atoms, 25 k-points, bands at 23 k-points) to 38 s (40 atoms, 15 k-points, bands at 26 k-points) on 16 vCPUs (AMD EPYC), summing to 89 s.", "r²SCAN single point with band energies, 2 runs (8 atoms, bands at 1 k-point): 9 s (75 k-points) and 10 s (128 k-points) on 4 vCPUs (AMD EPYC).", "HSE06 single point with band energies (8 atoms, 128 k-points, bands at 1 k-point): 13 s on 16 vCPUs (AMD EPYC).", "HSE06 single point, 3 runs (cell with vacuum): from 25 s (16 atoms, 9 k-points) to 3.7 min (24 atoms, 6 k-points) on 16 vCPUs (AMD EPYC), summing to 7.2 min.", "Together these used 4.2 vCPU-hours.", "These runs were for 3 cuts of its faces together."]}}